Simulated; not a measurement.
{"formula": "NaClO2", "space_group": "C2/c", "property": "Bader charges", "method": {"name": "r²SCAN, with Bader's analysis of the density", "program": "our DFT code", "known_error": "In our tests on over 100 crystals, our DFT code's and VASP's mean charges of an element differed by 0.01 e in the median, and by about 0.3 e at most, in perchlorates, where our DFT code's match a calculation with all the electrons."}, "notes": ["A Bader charge is not an oxidation state: in a salt it's usually smaller, and in an alloy it also counts how the atoms share the space.", "Our own script averages the atoms' charges, and gives any maximum of the density on a bond between two like atoms of a non-metal or metalloid to those atoms.", "The remaining notes are on the crystal's structure and ground state.", "The gap in r²SCAN is typically 20 to 30% too narrow, by our tests."], "values": {"mean_charges_e": {"Na": 0.89, "Cl": 0.96, "O": -0.92}, "mean_basin_volumes_Å3": {"Na": 8.5, "Cl": 18.7, "O": 15.8}}, "structure": {"cell": {"a": 6.517, "b": 6.386, "c": 6.43, "beta": 118.31}, "sites": [["Na", "4e", 0, 0.1294, 0.25], ["Cl", "4e", 0, 0.649, 0.25], ["O", "8f", 0.136, 0.2069, 0.6583]], "relaxed_in": "r²SCAN", "starting_structure": "a calculated one from the Materials Project"}, "ground_state": {"method": "r²SCAN", "program": "our DFT code", "energy_above_hull_meV_per_atom": 339, "magnetic_order": "none"}, "run_times": {"this_property": ["Our DFT code, r²SCAN single point with Bader charges (8 atoms, 360 k-points): 13 s on 4 vCPUs (AMD EPYC)."]}}